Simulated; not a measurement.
{"formula": "Sn5Te6", "space_group": "R-3m", "property": "vacancy", "of": {"defect": "Te vacancy", "site": ["Te", "6c", 0, 0, 0.1897], "charge": 0}, "method": {"name": "r²SCAN+rVV10 supercell, relaxed in a fixed cell", "program": "dft", "known_error": "In 25 pure metals the vacancy's energy was 0.3 eV from the measured one on average and up to 1.1 eV off; no alloy or metallic compound was checked, and of magnetic compounds only two oxides, whose O vacancies were 0.3 and 0.9 eV too high."}, "notes": ["It is in a supercell of 77 atoms that repeats every 11.5 Å.", "Its cell was run without spin, so no moment was looked for.", "In the compound the chemical potential of Te is at most its element's, and wherever it is lower, the vacancy costs less by as much.", "An element's sites are numbered in the order in which the structure lists them.", "The values leave out spin–orbit coupling."], "values": {"formation_energy_with_its_atom_put_in_its_element_eV": 1.19, "the_same_with_no_atom_moved_eV": 1.46, "element_as": "trigonal Te (space group P3_121)", "change_of_net_moment_muB": null}, "structure": {"cell": {"a": 4.34, "c": 64.353}, "sites": [["Sn", "3a", 0, 0, 0], ["Sn", "6c", 0, 0, 0.2744], ["Sn", "6c", 0, 0, 0.4524], ["Te", "6c", 0, 0, 0.0855], ["Te", "6c", 0, 0, 0.1897], ["Te", "6c", 0, 0, 0.3617]], "relaxed_in": "r²SCAN+rVV10", "starting_structure": "a calculated one, made by putting other elements into a structure from the Materials Project or the Crystallography Open Database and relaxing it with the learned potential PET-OMat"}, "ground_state": {"method": "r²SCAN+rVV10", "program": "dft", "energy_above_hull_meV_per_atom": 0, "magnetic_order": "none"}, "notes_on_the_results": {"notes": ["Of the sites that DFT relaxed, the cheapest is Te2.", "Relaxing moves the nearest atoms: 3 Sn by 0.10 Å outwards.", "A learned potential (PET-OMat) gave DFT its first guesses. It also pushed the atoms around this vacancy to look for other minima, and the lowest that it reached in that way led DFT to the same energy as another starting structure. Also relaxed: Te3, 0.03 eV higher (its largest move is Te's 0.21 Å); Te1 from its first guess, 0.09 eV higher (its largest move is Te's 0.22 Å); Te1 from a pushed guess, 0.12 eV higher (its largest move is Sn's 0.91 Å). Part of that comparison is only on the relaxation's coarser k-points."]}, "run_times": {"this_property": ["The learned potential PET-OMat, relaxations of a supercell with a vacancy (76 atoms, 3 defect positions): 47 s on 16 vCPUs (Intel Xeon).", "r²SCAN+rVV10 relaxation in a fixed cell, 6 runs (12 k-points): from 93 s (76 atoms, 4 steps) to 12 min (76 atoms, 9 steps) on 16 vCPUs, summing to 26 min.", "r²SCAN+rVV10 single point, 2 runs (11 atoms): 24 s (84 k-points) and 1.9 min (525 k-points) on 4 vCPUs (AMD EPYC).", "r²SCAN+rVV10 single point, 6 runs (76 atoms): from 51 s (12 k-points) to 14 min (75 k-points) on 16 vCPUs, summing to 43 min.", "r²SCAN+rVV10 single point (77 atoms, 75 k-points): 14 s on one H100 GPU.", "Together these used 19 vCPU-hours and 14 s of an H100.", "Its runs, timed or not, include those on the perfect crystal, but not any shared ones behind its element's energy."]}}